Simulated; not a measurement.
{"formula": "YCoO3", "space_group": "Pnma", "property": "point defect", "of": {"defect": "Hf on Y's site"}, "method": {"name": "HSE06 supercell at one k-point, with the atoms held where r²SCAN left them after a search in PBEsol, and corrected for its size", "program": "VASP 6.6.1, with our DFT code for the band gap and the permittivities, and pydefect 0.10.1 for the correction"}, "notes": ["Charges from +1 to −1 were calculated, in a supercell of 80 atoms whose images lie 10.3 Å apart. There, at one mean-value k-point, away from Γ, VASP relaxed ten defect structures with PBEsol, and then, with r²SCAN, the best at each charge that the defect held. A relaxation stops, often at its first step in the second functional, once it is predicted to gain under 4 meV more in the first or 8 meV in the second, and that gain is counted. One that runs out of steps may have up to 50 meV left. The size correction (after Kumagai and Oba) uses a static permittivity of 16.7 to 17.5 by axis.", "Only the nearest neighbours are listed, so longer bonds may be left out. The host's Co may turn high-spin beside a defect, which wasn't sought, so lower states may have been missed.", "HSE06 may make the gap of a non-magnetic compound of Co far too wide, as it does pyrite's by over 1 eV, so levels may lie nearer one edge or both than is given.", "The remaining notes are on the crystal's structure and ground state.", "A real form can lie above another if it is made at high pressure or temperature. DFT can also misrank two forms, as r²SCAN puts rutile above anatase, and hcp Co above bcc."], "caution": "Some of these results are doubtful; see the notes after them.", "structure": {"cell": {"a": 5.413, "b": 7.358, "c": 5.131}, "sites": [["Y", "4c", 0.0697, 0.25, 0.4816], ["Co", "4a", 0, 0, 0], ["O", "4c", 0.4739, 0.25, 0.5968], ["O", "8d", 0.2, 0.5488, 0.6945]], "relaxed_in": "r²SCAN", "starting_structure": "a calculated one from the Materials Project"}, "values": {"host_band_gap_eV": 3.17, "stable_charges": null, "transition_levels": [{"charges": "+1/0", "above_valence_band_eV": null, "below_conduction_band_eV": null}]}, "ground_state": {"method": "r²SCAN", "program": "our DFT code", "energy_above_hull_meV_per_atom": 14, "magnetic_order": "none"}, "notes_on_the_results": {"notes": ["VASP then ran HSE06 on two of the defect's structures and on the perfect cell, with the atoms held. Those are the states that were stable in r²SCAN or might become so, with any other spin that lay lowest in PBEsol but that neither of the two could hold, and the hybrid hasn't tested any other charge. The valence-band top is the perfect cell's highest level, moved by r²SCAN's step from its k-point to the true top, and the gap of 3.2 eV is HSE06's by our DFT code.", "The study in r²SCAN has these doubts. At a charge of 0 no state was found that holds the electron tightly, but it may well trap itself on Co, so that charge's energy and levels aren't settled. The hybrid ran only on its structures, so a level beside a charge of 0 isn't settled here either.", "A carrier that is widely spread in r²SCAN isn't shown to be localised in the hybrid. In so small a cell its exchange with itself and the size correction then make its level too deep, so that isn't settled.", "As the Fermi level rises through the gap, the defect's charge seems to go from +1 to 0. (+1/0) isn't settled, and came out 2.81 eV above the valence-band top and 0.36 eV below the conduction-band bottom. No negative state was found to be stable in the gap.", "Counting from the valence-band top, the study from r²SCAN's energies, in the same gap, has (+1/0) shallow, about 0.076 eV from the conduction-band bottom by a hydrogen-like model. Not all of that study's levels are settled.", "At a charge of +1, it has 8 O at 2.10 to 2.45 Å, where Y had 8 O at 2.22 to 2.55 Å. At a charge of 0, with one unpaired electron and 41% of the atoms' spin on one Co, it has 8 O at 2.10 to 2.45 Å, where Y had 8 O at 2.22 to 2.55 Å.", "At a charge of 0, HSE06 leaves a force of 1.2 eV/Å, net of any in the perfect cell, on an atom, so that state might gain up to some tenths of an eV by relaxing.", "Where Hf has a partly filled d or f shell, its levels are less sure, since its structures and spins come from semilocal functionals, and a hybrid too can misplace such a shell. At a charge of −1 the extra electrons spread widely from each of the search's usual starting structures that settled in PBEsol, whose conduction band lies too low. A DX centre isn't ruled out.", "The remaining notes are on the crystal's structure and ground state.", "The crystal lies 14 meV per atom above another structure of this formula, one from our own calculations in space group P2_1/m.", "At its size, the gap in r²SCAN is typically 20 to 40% too narrow, by our tests, and can be under half the real one."], "on_the_method": {"known_error": "Twenty donors' levels were 0.13 eV from measured ones on average, but the eight deeper than 0.1 eV were 0.3 off and the worst 1.2."}}, "run_times": {"this_property": ["Our DFT code, r²SCAN single point, 2 runs (20 atoms): 9 s (54 k-points) and 15 s (200 k-points) on 4 vCPUs (AMD EPYC).", "Our DFT code, HSE06 single point with band energies (20 atoms, 90 k-points, bands at 4 k-points): 3.4 min on 16 vCPUs (AMD EPYC).", "Our DFT code, r²SCAN single point with band energies (20 atoms, 96 k-points, bands at 4 k-points): 21 s on 4 vCPUs (AMD EPYC).", "Our DFT code, r²SCAN DFPT Γ-point phonons, permittivity and Born charges with their ground state (20 atoms, 120 k-points, further k-points of its own for the field's response): 3.2 min on 16 vCPUs (AMD EPYC).", "pydefect, finite-size charge corrections, 13 runs: 2 to 5 s each on 4 vCPUs, summing to 36 s.", "Its runs, timed or not, include those on the perfect crystal, and the semilocal search for the defect's structures."]}}